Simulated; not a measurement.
{"formula": "Mg5SeS4", "space_group": "I4/mmm", "property": "point defect", "of": {"defect": "interstitial Se"}, "method": {"name": "HSE06 supercell at one k-point, with the atoms held where r²SCAN left them after a search in PBEsol, and corrected for its size", "program": "VASP 6.6.1, with our DFT code for the band gap and the permittivities, and pydefect 0.10.1 for the correction", "known_error": "This sort of defect wasn't checked systematically, but donors' levels deeper than 0.1 eV were 0.3 eV from measured ones on average, and anion vacancies' 0.5 eV."}, "notes": ["Charges from +2 to −2 were calculated, in a supercell of 90 atoms whose images lie 11.2 Å apart. There, at one mean-value k-point, away from Γ, VASP relaxed 22 defect structures with PBEsol, and then, with r²SCAN, the best at each charge that the defect held. A relaxation stops, often at its first step in the second functional, once it is predicted to gain under 4 meV more in the first or 8 meV in the second, and that gain is counted. One that runs out of steps may have up to 50 meV left. The size correction (after Kumagai and Oba) uses a static permittivity of 15.5 to 15.9 by axis.", "VASP then ran HSE06 on six of the defect's structures and on the perfect cell, with the atoms held. Those are the states that were stable in r²SCAN or might become so, and the hybrid hasn't tested any other charge. The valence-band top is the perfect cell's highest level, moved by r²SCAN's step from its k-point to the true top, and the gap of 3.5 eV is HSE06's by our DFT code.", "Each charge's spin was chosen at a k-point that splits degenerate levels, and in PBEsol unless another came close there, so a higher one may be the true one. Only its likeliest places were calculated, so a lower one may have been missed. Only the nearest neighbours are listed, so longer bonds may be left out.", "The remaining notes are on the crystal's structure and ground state.", "The gap in r²SCAN is typically 20 to 30% too narrow, by our tests."], "caution": "Some of these results are doubtful; see the notes after them.", "structure": {"cell": {"a": 3.722, "c": 26.274}, "sites": [["Mg", "2a", 0, 0, 0], ["Mg", "4e", 0, 0, 0.2003], ["Mg", "4e", 0, 0, 0.3964], ["Se", "2b", 0, 0, 0.5], ["S", "4e", 0, 0, 0.1018], ["S", "4e", 0, 0, 0.2989]], "relaxed_in": "r²SCAN", "starting_structure": "a calculated one from the Alexandria database"}, "values": {"host_band_gap_eV": 3.51, "stable_charges": [2, 1, 0], "transition_levels": [{"charges": "+2/+1", "above_valence_band_eV": 0.28, "below_conduction_band_eV": 3.24}, {"charges": "+1/0", "above_valence_band_eV": 0.78, "below_conduction_band_eV": 2.73}]}, "ground_state": {"method": "r²SCAN", "program": "our DFT code", "energy_above_hull_meV_per_atom": 13, "magnetic_order": "none"}, "notes_on_the_results": {"notes": ["As the Fermi level rises through the gap, the defect's charge goes from +2 to +1, then 0. (+2/+1) lies 0.28 eV above the valence-band top and 3.24 eV below the conduction-band bottom. (+1/0) lies 0.78 eV above the valence-band top and 2.73 eV below the conduction-band bottom. No negative state was found to be stable in the gap (though −2 misses by under 0.01 eV).", "Counting from the valence-band top, the study from r²SCAN's energies, in the same gap, has (+2/+1) at 0.42 eV; (+1/0) at 0.99 eV.", "At a charge of 0, it has 1 S at 2.11 Å and 3 Mg at 2.48 Å, and one S atom has moved 1.1 Å away from it. At a charge of +1, with one unpaired electron and 79% of the atoms' spin on three Se and one S, it has 1 S at 2.09 Å and 1 Mg at 2.48 Å, and one S atom has moved 1.0 Å away from it. At a charge of +2, it has 1 S at 2.12 Å and 1 Mg at 2.45 Å, and one S atom has moved 0.8 Å away from it.", "That near the valence-band top, and at so high a charge, (+2/+1) may not lie in the gap at all, given the error of the correction for the cell's size.", "HSE06 often makes so wide a gap too narrow, by a few tenths of an eV or, in the widest, by over 2 eV, so levels may lie further from one edge or both than is given, and one just inside the true gap may be missed."]}, "run_times": {"this_property": ["Our DFT code, r²SCAN single point (10 atoms, 49 k-points): 6 s on 4 vCPUs (AMD EPYC).", "Our DFT code, HSE06 single point with band energies (10 atoms, 25 k-points, bands at 4 k-points): 22 s on 16 vCPUs (AMD EPYC).", "Our DFT code, r²SCAN single point with band energies (10 atoms, 144 k-points, bands at 4 k-points): 6 s on 4 vCPUs (AMD EPYC).", "Our DFT code, r²SCAN DFPT Γ-point phonons, permittivity and Born charges with their ground state (10 atoms, 49 k-points, further k-points of its own for the field's response): 23 s on 16 vCPUs (Intel Xeon).", "pydefect, finite-size charge corrections, 30 runs: 2 to 6 s each on 4 vCPUs (AMD EPYC), summing to 92 s.", "Its runs, timed or not, include those on the perfect crystal, and the semilocal search for the defect's structures."]}}